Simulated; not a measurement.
{"formula": "LiTl2SbSe4", "space_group": "I-4", "property": "spin–orbit splittings at the band edges", "method": {"name": "r²SCAN with spin–orbit coupling", "program": "dft", "known_error": "In our tests on 11 semiconductors with no atom heavier than tellurium, r²SCAN's split-off energies were typically 5% under the measured ones (in Carrier and Wei, arXiv:cond-mat/0403409), while its gaps are usually too narrow, and its spin splittings have had only one test against measurement (Sakano et al., arXiv:1205.3005)."}, "notes": ["The bands, and so the gap, were made self-consistent with spin–orbit coupling, with no atom moved.", "Coordinates of k are in the reciprocal axes of the conventional cell.", "The remaining notes are on the crystal's structure and ground state.", "The gap in r²SCAN+rVV10 is typically 20 to 30% too narrow, by our tests."], "values": {"r²SCAN_gap_without_the_coupling_eV": 1.42, "r²SCAN_gap_with_the_coupling_eV": 1.36, "valence_top_at": "near k = (0.01, 0, 0.68)", "conduction_bottom_at": "zone-boundary point k = (0.5, 0.5, 0.5)", "valence_spin_splitting_meV": 2, "conduction_spin_splitting_meV": 42}, "structure": {"cell": {"a": 7.627, "c": 8.057}, "sites": [["Li", "2a", 0, 0, 0], ["Tl", "2b", 0, 0, 0.5], ["Tl", "2c", 0, 0.5, 0.25], ["Sb", "2d", 0, 0.5, 0.75], ["Se", "8g", 0.1604, 0.271, 0.9115]], "relaxed_in": "r²SCAN+rVV10", "starting_structure": "a calculated one from the Alexandria database"}, "ground_state": {"method": "r²SCAN+rVV10", "program": "dft", "energy_above_hull_meV_per_atom": 47, "magnetic_order": "none"}, "notes_on_the_results": {"notes": ["Without the coupling, neither edge is a threefold level that lies clear of the other bands, so no split-off energy is given.", "Spins at the valence edge: the band's two branches lie 1.6 meV apart. The edge is a valley away from the k-points at which time reversal makes them meet, so it has no linear coefficient. Of such points the band comes nearest to the edge at the zone-boundary point k = (0, 0, 1), 213 meV lower, near which its branches part by 2αk, with α of 0.21 eV Å across [0 0 1] and next to nothing along it.", "Spins at the conduction edge: the band's two branches lie 42 meV apart, with their spins along [0 0 1]. The edge is a valley away from the k-points at which time reversal makes them meet, so it has no linear coefficient. Of such points the band comes nearest to the edge at the zone-boundary point k = (0, 0, 1), 192 meV higher, near which its branches part by 2αk, with α of 0.27 eV Å across [0 0 1] and next to nothing along it."]}, "run_times": {"this_property": ["r²SCAN single point, 2 runs (8 atoms): 9 s (45 k-points) and 21 s (192 k-points) on 4 vCPUs (Intel Xeon).", "r²SCAN single point with band energies, 2 runs (8 atoms, 45 k-points): 19 s (bands at 10 k-points) and 40 s (bands at 43 k-points) on 4 vCPUs (Intel Xeon).", "r²SCAN+SOC single point with band energies (8 atoms, 45 k-points, with a search for the band edges over many further k-points): 38 s on 16 vCPUs (Intel Xeon).", "Together these used 16 vCPU-minutes."]}}